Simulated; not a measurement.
{"formula": "NaRuO3", "space_group": "R-3", "property": "relaxed structure and formation energy", "method": {"name": "r²SCAN", "program": "dft", "known_error": "On oxides and halides in our tests, it missed measured formation enthalpies by 0.07 eV per atom and volumes by 1% on average. Its competing phases and elements may have used any of our builds. Put on one zero, their energies agreed within 0.13 meV per atom in nine of ten, but about one magnetic run in fifty ended in another state."}, "notes": ["A learned potential took the relaxation's first steps, and DFT finished it. No distortion of lower symmetry was looked for, except any that an order of spins or orbitals brings, so the crystal may be unstable against one.", "The hull is built from a list of measured and predicted phases of these elements, in the same method. Most of those were relaxed by a learned potential and then loosely by DFT, which in a few left the potential's cell as it was.", "In our tests the cohesive energies of 22 transition metals missed by 0.4 eV per atom on average, and a compound carries its elements' errors in proportion.", "The formation energy is relative to bcc Na, hcp Ru and O₂ molecules.", "Its gap is called direct or indirect in the zone of the magnetic cell, which is twice as large as the crystal's primitive cell and folds its bands.", "The calculation leaves out spin–orbit coupling, which is strong on Ru, and can change or remove the moments, and with them the order and any gap.", "r²SCAN can choose the wrong magnetic order, or give one to a crystal that really has none."], "caution": "Some of these results are doubtful; see the notes after them.", "values": {"formation_energy_eV_per_atom": -1.409, "energy_above_hull_meV_per_atom": 0, "cohesive_energy_eV_per_atom": 4.59, "band_gap_eV": 0.99, "gap_is_direct": false, "least_direct_gap_eV": 1.04, "density_g_per_cm3": 4.66, "volume_Å3_per_atom": 12.26, "magnetic_order": "antiferromagnetic", "kind_of_order_is_decided_in_this_method": true, "net_moment_μB_per_formula_unit": 0.0, "dimensions_of_bonding": 3, "is_polar": false, "nearest_neighbours_Å": {"Ru–O": 1.94, "Na–O": 2.29}, "neighbours": {"Na": "6 O (3 at 2.29 and 3 at 2.51 Å) [NaO₆ octahedron, angles 67 to 99°]", "Ru": "6 O (3 at 1.94 and 3 at 1.96 Å) [RuO₆ octahedron, angles 78 to 97°]", "O": "2 Ru at 1.94 and 1.96 Å (102° apart) and 2 Na at 2.29 and 2.51 Å"}, "shortest_distances_of_other_pairs_Å": {"Ru–Ru": 3.03, "Na–Ru": 3.06, "Na–Na": 3.14}, "lowest_mixture_of_other_formulas": [{"formula": "Na2RuO4", "space_group": "P2_1/c", "share_of_atoms": 0.7, "formation_energy_eV_per_atom": -1.469, "structure_is_from": "the Materials Project"}, {"formula": "RuO2", "space_group": "P4_2/mnm", "share_of_atoms": 0.3, "formation_energy_eV_per_atom": -1.193, "structure_is_from": "the Materials Project"}], "energy_above_that_mixture_meV_per_atom": -23}, "structure": {"cell": {"a": 5.243, "c": 15.451}, "sites": [["Na", "6c", 0, 0, 0.1393], ["Ru", "6c", 0, 0, 0.3376], ["O", "18f", 0.0077, 0.3874, 0.9313]], "relaxed_in": "r²SCAN", "before_relaxation": {"source": "a calculated one from the Open Quantum Materials Database", "space_group": "R-3", "cell": {"a": 5.333, "c": 14.904}, "sites": [["Na", "6c", 0, 0, 0.1344], ["Ru", "6c", 0, 0, 0.3363], ["O", "18f", 0.0064, 0.3933, 0.9296]]}}, "notes_on_the_results": {"notes": ["Through its 6 O, Na shares a face with 1 Ru, edges with 3 Na, and corners with 9 Ru. Through its 6 O, Ru shares a face with 1 Na, edges with 3 Ru, and corners with 9 Na.", "Another structure of this formula, one from OQMD in space group Pnna, lies 12 meV per atom above the crystal.", "The relaxed crystal is itself among the listed phases, one from our own calculations.", "Without a U, the gap in r²SCAN of a compound with moments on an open d shell can be several times too narrow."]}, "run_times": {"relaxation_and_ground_state": ["The learned potential PET-MAD, first guess at the structure, which DFT may not use (10 atoms): 17 s on 4 vCPUs (Intel Xeon).", "r²SCAN single point, 8 runs: from 6 s (10 atoms, 100 k-points, light settings) to 21 s (10 atoms, 7×7×7 k-mesh, spin-polarised) on 4 vCPUs (Intel Xeon), summing to 1.7 min.", "r²SCAN single point, 6 runs (spin-polarised): from 4 s (20 atoms, 64 k-points, light settings) to 16 s (20 atoms, 196 k-points) on 16 vCPUs, summing to 49 s.", "r²SCAN relaxation, 5 runs: from 6 s (20 atoms, 49 k-points, spin-polarised, 6 steps) to 12 s (10 atoms, 7×7×7 k-mesh, spin-polarised, 9 steps) on 16 vCPUs, summing to 46 s.", "r²SCAN single point with band energies, 3 runs (20 atoms, 196 k-points, spin-polarised): from 7 s (bands at 30 k-points) to 11 s (bands at 47 k-points) on 16 vCPUs (AMD EPYC), summing to 26 s.", "Together these used 40 vCPU-minutes."]}}